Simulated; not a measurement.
{"formula": "Cu2O3", "space_group": "Fdd2", "property": "point defect", "of": {"defect": "Cu vacancy"}, "method": {"name": "r²SCAN supercell at one k-point, searched from several starting structures in PBEsol, corrected for its size, and set against HSE06's band edges", "program": "VASP 6.6.1, with our DFT code for the band edges and the permittivity, and pydefect 0.10.1 for the correction"}, "notes": ["Charges from +3 to −3 were calculated, in a supercell of 80 atoms whose images lie 9.6 Å apart. There, at one mean-value k-point, away from Γ, VASP relaxed 52 defect structures with PBEsol, and then, with r²SCAN, the best at each charge that the defect held. A relaxation stops, often at its first step in the second functional, once it is predicted to gain under 4 meV more in the first or 8 meV in the second, and that gain is counted. One that runs out of steps may have up to 50 meV left. The size correction (after Kumagai and Oba) uses a static permittivity of 11.3 to 17.8 by axis, from our DFT code's perturbation theory with r²SCAN. That functional gives this crystal a direct gap of only 0.42 eV, so the permittivity is a rough one, from a coarse k-mesh that avoids the points of high symmetry."], "caution": "Some of these results are doubtful; see the notes after them.", "values": {"host_band_gap_eV": 1.54, "stable_charges": null, "transition_levels": [{"charges": "+1/0", "above_valence_band_eV": null, "below_conduction_band_eV": null}], "formation_energy_with_fermi_level_at_valence_band_top_eV": {"+2": 0.89, "+1": 0.75, "0": null}, "formation_energy_with_fermi_level_in_mid_gap_eV": 1.52, "growth_for_these_energies": {"chemical_potentials_from_elements_at_0_K_eV": {"Cu": -1.56}, "in_equilibrium_with": ["the phases into which the crystal would decompose, in its place", "solid Cu₃O₄ (structure by analogy)"]}}, "structure": {"cell": {"a": 9.577, "b": 11.875, "c": 3.446}, "sites": [["Cu", "16b", 0.1165, 0.2031, 0], ["O", "8a", 0, 0, 0.0763], ["O", "16b", 0.018, 0.3318, 0.1223]], "relaxed_in": "r²SCAN", "starting_structure": "a calculated one from the Alexandria database"}, "ground_state": {"method": "r²SCAN", "program": "our DFT code", "energy_above_hull_meV_per_atom": 73, "magnetic_order": "none"}, "notes_on_the_results": {"notes": ["Aligned by the mean electrostatic potential, HSE06's valence-band top lies 0.88 eV below r²SCAN's, and its conduction-band bottom 0.31 eV above r²SCAN's, whose gap is 0.36 eV with the supercell's settings. Unless it is said below, a deep level stays put while those edges move, so its depth changes by that edge's shift.", "The level (+1/0) isn't settled: at a charge of 0, not every starting structure settled in the search for a distortion that traps its electron.", "At a charge of −1, its 4 nearest O (at first 1.79 to 1.88 Å away) move by up to 0.2 Å outwards and 0.5 Å inwards, and two O have formed a bond of 1.39 Å. At a charge of +1, one O atom nearby moves 2.2 Å, into the empty site, and then has 2 O at 1.35 to 1.55 Å.", "By these energies the crystal can't form from O₂ at 1000 K and 1 bar (−1.10 eV for O), so, of the growths that its competing phases allow, the one that needs the least of that gas is taken, whether or not it is the best. These energies put the crystal 71 meV per atom above its competing phases of other formulas, so it is taken as level with them, which narrows the chemical potentials' range or fixes them.", "At a charge of −1 or above, the vacancy's holes can bond the anions around it in many ways. So further starting structures brought those anions together, or moved one towards the empty site. The most promising new structures, if any, were also relaxed in r²SCAN, and count where it finds them clearly lower. A still lower one isn't ruled out. Not every starting structure settled in the search for a distortion that traps an electron at a charge of +1, so a lower state at a charge of 0 may have been missed.", "These further numbers aren't settled. By r²SCAN's own states, at +3, +2, +1, 0, −1, −2 and −3, (+1/−1) lies 0.10 eV below the conduction-band bottom, and (+1/0) lies 0.00 eV inside the conduction band.", "The energy at a charge of −1 turns on whether one of its orbitals shifts with a band edge from r²SCAN to HSE06, so neither that nor its levels are settled. Whether a charge more negative than 0 is stable isn't known, since that turns on an energy that this method can't give.", "These numbers aren't settled, and are only for information. The charges that came out stable are +1 and −1. With the Fermi level at the valence-band top, the formation energy came out at 3.90 eV at a charge of +3, 2.23 eV or less at 0, 3.64 eV at −1 and 8.84 eV at −3. A bound isn't a run's energy, but that of the next charge with a weakly bound carrier added. Counted from the valence-band top, the runs put the level (+1/−1) at 1.44 eV.", "No growth is in equilibrium with so unstable a crystal. Its own atoms' chemical potentials are on average 0.07 eV higher than those that are used, and one element's may be many times that, which would shift the formation energies, but not the levels.", "At a charge of +2, where it isn't stable, the last carriers may be the band's own, which only so small a cell holds near the defect. Only the nearest neighbours are listed, so longer bonds may be left out.", "The remaining notes are on the crystal's structure and ground state.", "In r²SCAN, a gap as narrow as this crystal's is often half the real one, or less."], "on_the_method": {"known_error": "This sort of defect wasn't checked systematically, but donors' levels deeper than 0.1 eV were 0.4 eV from measured ones on average, and anion vacancies' 0.6 eV; formation energies were 0.5 eV off for Schottky and Frenkel pairs, nearly all in halides, and a like calculation of neutral oxygen vacancies was 0.8 eV off."}}, "run_times": {"this_property": ["Our DFT code, r²SCAN single point (10 atoms, 160 k-points): 12 s on 4 vCPUs (Intel Xeon).", "Our DFT code, HSE06 single point with band energies (10 atoms, 192 k-points, bands at 3 k-points): 3.2 min on 16 vCPUs (Intel Xeon).", "Our DFT code, r²SCAN single point with band energies (10 atoms, 192 k-points, bands at 4 k-points): 13 s on 4 vCPUs (Intel Xeon).", "Our DFT code, r²SCAN DFPT permittivity and Born charges with their ground state (10 atoms, 81 k-points): 12 min on 4 vCPUs (Intel Xeon).", "Our DFT code, r²SCAN DFPT Γ-point phonons with their ground state (10 atoms, 81 k-points): 15 min on 16 vCPUs (AMD EPYC).", "pydefect, finite-size charge corrections, 54 runs: 1 to 3 s each on 4 vCPUs, summing to 2.0 min.", "Its runs, timed or not, include those on the perfect crystal, and any on an element, but not those behind its hull of competing phases."]}}